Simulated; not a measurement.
{"material": "Li2PdAl", "structure_type": "space group F-43m", "space_group": "F-43m (216)", "method": "Plane-wave PAW DFT, on a perfect, fully ordered crystal. r²SCAN, PBEsol and RPBE each relaxed it at 0 K within its space group, and searched its primitive cell for a lower electronic or magnetic state. Each keeps its own lattice. The main method is r²SCAN, whose lattice and moments any further method takes, with no such search. Spin–orbit coupling is left out unless it's named. Each film or square line is a flawless single crystal at 295 K, with the bulk's bands, and with walls that are assumed to scatter every electron diffusely. Grain boundaries, liners, surface states and confinement are left out, so the narrowest widths only show that model's limit. It's solved in the relaxation-time approximation, in which each state takes the transport time of the nearest patch of the Fermi surface in the bulk's full Boltzmann solution for scattering by phonons. A mean is over 192 evenly spread orientations, as for long grains in series.", "lab_check": "This model passed its lab check on elemental metals' films. With diffuse faces the main method differed from 16 measured rises in resistivity of thin single-crystal films, of 6 elemental metals and nearly all from one laboratory, by 39% on average (12 too low), where our limit for passing is 50%, and gave about half of the one magnet's. It differed from 12 less certain values by a factor of 1.5 on average. An earlier study of this model missed a stricter limit on more films. Lines are unchecked. No compound has a firm check.", "conventional_cell_by_method": {"r²SCAN": {"a_A": 6.0675}, "PBEsol": {"a_A": 6.0355}, "RPBE": {"a_A": 6.1697}}, "primitive_cell_in_r²SCAN": {"vectors_A": [[0.0, 3.0337, 3.0337], [3.0337, 0.0, 3.0337], [3.0337, 3.0337, 0.0]], "fractional_sites": [["Li", 0.0, 0.0, 0.0], ["Li", 0.25, 0.25, 0.25], ["Pd", 0.5, 0.5, 0.5], ["Al", 0.75, 0.75, 0.75]]}, "largest_difference_from_a_fuller_solution_on_the_Cartesian_axes_at_5_to_20_nm_percent": {"r²SCAN": 0.4, "PBEsol": 0.4, "RPBE": 0.3, "r²SCAN with spin–orbit coupling": 0.4}, "widths_nm": [2, 3, 4, 5, 7, 10, 15, 20, 30, 50], "mean_resistivity_uohm_cm": {"r²SCAN": {"bulk": 7.47, "film": [24.9, 19.7, 16.9, 15.2, 13.1, 11.4, 10.1, 9.39, 8.71, 8.18], "line": [46.7, 33.8, 27.3, 23.4, 18.8, 15.3, 12.6, 11.3, 9.92, 8.88]}, "PBEsol": {"bulk": 7.21, "film": [24.4, 19.2, 16.5, 14.8, 12.7, 11.1, 9.78, 9.1, 8.43, 7.91], "line": [46.0, 33.3, 26.8, 22.9, 18.4, 15.0, 12.3, 11.0, 9.63, 8.6]}, "RPBE": {"bulk": 7.97, "film": [26.0, 20.6, 17.7, 15.9, 13.7, 12.0, 10.6, 9.94, 9.24, 8.7], "line": [48.5, 35.2, 28.5, 24.4, 19.7, 16.1, 13.3, 11.9, 10.5, 9.42]}, "r²SCAN with spin–orbit coupling": {"bulk": 7.55, "film": [25.1, 19.8, 17.0, 15.3, 13.2, 11.5, 10.2, 9.47, 8.78, 8.26], "line": [46.9, 34.0, 27.5, 23.5, 18.9, 15.4, 12.7, 11.3, 10.0, 8.96]}}, "least_and_most_of_the_orientations_tried_in_r²SCAN_uohm_cm": {"film": {"5 nm": [12.8, 16.7], "10 nm": [10.4, 12.2], "20 nm": [8.93, 9.74]}, "line": {"5 nm": [19.3, 26.0], "10 nm": [13.8, 16.5], "20 nm": [10.7, 11.8]}}, "by_top_face_in_r²SCAN_uohm_cm": {"(001), with the current along [110]": {"film": {"5 nm": 16.7, "10 nm": 12.2, "20 nm": 9.74}, "line": {"5 nm": 23.8, "10 nm": 15.4, "20 nm": 11.2}}, "(001), with the current at right angles to [110]": {"film": {"5 nm": 16.7, "10 nm": 12.2, "20 nm": 9.74}, "line": {"5 nm": 23.8, "10 nm": 15.4, "20 nm": 11.2}}, "(110), with the current along [1-10]": {"film": {"5 nm": 12.8, "10 nm": 10.4, "20 nm": 8.93}, "line": {"5 nm": 23.8, "10 nm": 15.4, "20 nm": 11.2}}, "(110), with the current at right angles to [1-10]": {"film": {"5 nm": 15.0, "10 nm": 11.5, "20 nm": 9.49}, "line": {"5 nm": 26.0, "10 nm": 16.5, "20 nm": 11.8}}, "(111), with the current along [10-1]": {"film": {"5 nm": 15.3, "10 nm": 11.4, "20 nm": 9.34}, "line": {"5 nm": 24.0, "10 nm": 15.6, "20 nm": 11.3}}, "(111), with the current at right angles to [10-1]": {"film": {"5 nm": 15.3, "10 nm": 11.4, "20 nm": 9.34}, "line": {"5 nm": 22.9, "10 nm": 15.1, "20 nm": 11.1}}}, "mean_resistivity_of_a_10_nm_line": {"range_across_methods_as_percent_of_their_mean": 7.0, "over_copper's_in_the_same_functional": {"r²SCAN": 1.89, "PBEsol": 1.87, "RPBE": 1.85, "r²SCAN with spin–orbit coupling": 1.9}}, "mean_resistivity_of_a_5_nm_line": {"range_across_methods_as_percent_of_their_mean": 6.2, "over_copper's_in_the_same_functional": {"r²SCAN": 1.61, "PBEsol": 1.6, "RPBE": 1.58, "r²SCAN with spin–orbit coupling": 1.62}}, "run_times": ["r²SCAN relaxation of the crystal, with a search for lower electronic states, in the DFT code (4 atoms): 15 s on 32 vCPUs (AMD EPYC).", "PBEsol relaxation of the crystal, with a search for lower electronic states, in the DFT code (4 atoms): 12 s on 32 vCPUs (AMD EPYC).", "RPBE relaxation of the crystal, with a search for lower electronic states, in the DFT code (4 atoms): 27 s on 32 vCPUs (AMD EPYC).", "r²SCAN phonons and phonon-limited resistivity, in the DFT code (4 atoms): 42 s on one H100.", "PBEsol phonons and phonon-limited resistivity, in the DFT code (4 atoms): 39 s on one H100.", "RPBE phonons and phonon-limited resistivity, in the DFT code (4 atoms): 39 s on one H100.", "r²SCAN with spin–orbit coupling phonons and phonon-limited resistivity, in the DFT code (4 atoms): 63 s on one H100."]}